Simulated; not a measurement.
{"formula": "Cs2MnBr5", "space_group": "P4/mmm", "property": "Bader charges", "method": {"name": "r²SCAN+U+rVV10 (U = 1.7 eV on Mn), with Bader's analysis of the density", "program": "our DFT code", "known_error": "In our tests on over 100 crystals, our DFT code's and VASP's mean charges of an element differed by 0.01 e in the median, and by about 0.3 e at most, in perchlorates, where our DFT code's match a calculation with all the electrons."}, "notes": ["Sites are numbered by element in the order of the structure's list, and are given only where an element's atoms differ by 0.05 e or more.", "A Bader charge is not an oxidation state: in a salt it's usually smaller, and in an alloy it also counts how the atoms share the space.", "Our own script averages the atoms' charges, and gives any maximum of the density on a bond between two like atoms of a non-metal or metalloid to those atoms.", "The remaining notes are on the crystal's structure and ground state.", "In our tests on five chlorides and bromides, the gap in r²SCAN with a U was up to 1.5 eV too narrow.", "r²SCAN+U+rVV10 can choose the wrong magnetic order, or give one to a crystal that really has none."], "values": {"mean_charges_e": {"Cs": 0.86, "Mn": 1.43, "Br": -0.63}, "charges_of_unlike_sites_e": {"Br1": -0.74, "Br2": -0.6}, "mean_basin_volumes_Å3": {"Cs": 38.0, "Mn": 10.7, "Br": 37.1}}, "structure": {"cell": {"a": 7.379, "c": 5.446}, "sites": [["Cs", "2e", 0, 0.5, 0.5], ["Mn", "1a", 0, 0, 0], ["Br", "1b", 0, 0, 0.5], ["Br", "4j", 0.2396, 0.2396, 0]], "relaxed_in": "r²SCAN+U+rVV10 (U = 1.7 eV on Mn)", "starting_structure": "a calculated one, made by putting other elements into a structure from the Materials Project or the Crystallography Open Database and relaxing it with the learned potential PET-OMat"}, "ground_state": {"method": "r²SCAN+U+rVV10", "program": "our DFT code", "energy_above_hull_meV_per_atom": 36, "magnetic_order": "antiferromagnetic"}, "notes_on_the_results": {"notes": ["The basins leave out 8% of the cell, where the density is under 0.001 electrons per bohr³."]}, "run_times": {"this_property": ["Our DFT code, r²SCAN+U+rVV10 single point with Bader charges (16 atoms, 4×4×4 k-mesh, spin-polarised): 52 s on 16 vCPUs (Intel Xeon)."]}}